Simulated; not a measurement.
{"formula": "Ca7Ag3N2", "space_group": "Cmmm", "property": "orbital make-up of the electronic states", "method": {"name": "r²SCAN, with Löwdin's projections of the states", "program": "our DFT code", "known_error": "In our tests on 61 crystals, our DFT code and VASP agreed within 0.05 eV on a centre and 1 point on a share nine times in ten, but another choice of orbitals often changes a share by 10 to 60% of itself, and typically moves a centre by 0.1 eV, or by 0.3 for an early metal's d and 0.7 for a metal's p."}, "notes": ["Our DFT code projects the states on free atoms' orbitals, made orthogonal by Löwdin's method, and our own script averages over energy, so counts and shares are approximate.", "A shell's centre is the mean energy of the middle 80% of its filled states, over all its element's atoms, and its marks are the means around their 10% and 90% points. Its count includes its share of the bonds, so a formally empty shell has one too.", "What a shell has below the lowest energy that is counted, as in the 2s bands of N, O and F, is left out, so its count can be short.", "Energies are from the Fermi level, and states are counted down to −12 eV. A shell may have gaps between its marks, so its centre is a mean and needn't be a level. Weight in a distant band can pull a mark far out, and the centre too.", "Densities of states are of both spins, and are converged to about 5%, except beside narrow peaks and in dips. Those at the Fermi level are averaged over about 0.1 eV, so beside a steep edge they take in its tail.", "The empty d shell of Ca is projected on for the shares, and not for the counts.", "The d shell of Ca is wide enough to take in part of the neighbours' states, so its weight at the Fermi level can be too high."], "caution": "Some of these results are doubtful; see the notes after them.", "values": {"filled_shells": {"Ag 4d": {"electrons_per_atom": 9.9, "centre_eV": -4.78, "lower_mark_eV": -5.0, "upper_mark_eV": -4.3}, "N 2p": {"electrons_per_atom": 4.9, "centre_eV": -2.32, "lower_mark_eV": -3.1, "upper_mark_eV": -1.5}}, "states_at_the_fermi_level_per_eV_per_atom": 0.57, "mean_states_per_eV_per_atom_in_ranges_from_the_fermi_level": {"−1.5 to 0 eV": 0.28, "−0.3 to 0 eV": 0.55, "0 to 0.3 eV": 0.53, "0 to 1.5 eV": 0.49}, "shares_at_the_fermi_level_percent": {"Ca 3d": 46, "N 2p": 4, "Ag 4d": 1, "the rest": 49}, "states_at_the_fermi_level_per_eV_per_atom_of_its_element": {"Ca 3d": 0.45, "Ag 4d": 0.025, "N 2p": 0.14}}, "structure": {"cell": {"a": 4.856, "b": 24.204, "c": 4.799}, "sites": [["Ca", "2a", 0, 0, 0], ["Ca", "4i", 0, 0.1979, 0], ["Ca", "4i", 0, 0.3997, 0], ["Ca", "4j", 0, 0.1, 0.5], ["Ag", "2c", 0.5, 0, 0.5], ["Ag", "4j", 0, 0.2882, 0.5], ["N", "4i", 0, 0.1018, 0]], "relaxed_in": "r²SCAN", "starting_structure": "a calculated one, made by putting other elements into a structure from the Materials Project or the Crystallography Open Database and relaxing it with the learned potential PET-OMat"}, "ground_state": {"method": "r²SCAN", "program": "our DFT code", "energy_above_hull_meV_per_atom": 42, "magnetic_order": "none"}, "notes_on_the_results": {"notes": ["Within 1.5 eV of the Fermi level the density of states, per eV and atom and averaged over about 0.1 eV, is highest (0.63) at +0.65 eV. It stays above half of that from −0.62 to +1.23 eV. Within 1.5 eV of the Fermi level it is lowest (0.083) at −1.25 eV.", "The rest of the states lies in shells that aren't named, such as most elements' outer s, or in no orbital, as between the atoms. At the Fermi level it is so large that the named shells are a poor description. Most metals' empty p shells aren't projected on, so their neighbours' counts and shares take in part of that weight."]}, "run_times": {"this_property": ["Our DFT code, r²SCAN single point with density of states, 2 runs (12 atoms, 8×8×8 k-mesh, 14×14×14 k-mesh for the density of states): 47 to 53 s each on 16 vCPUs (AMD EPYC).", "Of these, the runs added for the analysis of the shells (methods run: r²SCAN) used 13 vCPU-minutes.", "Of these, the runs added for the analysis of the Fermi level (methods run: r²SCAN) used 14 vCPU-minutes.", "A calculation may also rest on runs that weren't added for it."]}}